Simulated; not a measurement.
{"material": "amorphous SiO₂/largely crystalline HfO₂ with an oxide layer of 50% P and 50% U", "family": "dipole layers between amorphous silica and largely crystalline hafnia", "design": {"dopant": "U", "codopant": "P", "share": 50}, "added_cations_1e14_per_cm2": {"P": 3.63, "U": 3.63}, "method": "Learned potentials made this structure. NEP89 quenched the two films, and PET-MAD relaxed them, and then, with every mass set to 25 u, melted the middle of the stack at 5000 K, held it at 3200 K for 4.5 ps, cooled it to 1400 K in 9 ps and then to 100 K, and relaxed it. r²SCAN at 500 eV (PAW, Γ point, dipole correction) then relaxed it for up to 12 steps, towards 0.12 eV/Å. Atoms tagged 0 stayed where the potentials put them, and those tagged 2 moved as one body. The undoped stacks' and crystalline oxides' values were calculated beforehand in the DFT code, with the same PAW files. A threshold shift is the vacuum step of a blank, which is the same stack with a layer of HfO₂, less this stack's. In trials with P alone, no chain of bonds joined the silica to the hafnia in 3 of 16 cells. The shift of such a cell is that of two separate faces with the oxide between them, and not of a bonded gate stack.", "check_against_measurements": "This method missed its check: for six elements, differences between mean shifts were 0.32 V off, where 0.25 was allowed and predicting no change gives 0.44. That supports a large change's direction, and not its size. The other quantities are unchecked. No measured shift was compared for P. No measured shift was compared for U.", "limits": "There is no silicon channel, gate metal or fixed charge, and the layer was put at the interface by hand. The potentials have no explicit long-range electrostatics. PET-MAD's energies favour large dipoles more than r²SCAN's do, so it probably exaggerates differences between layers. The slab's free faces can set its gap. The melt's height is fixed by an assumed volume for each oxide, which the added thickness mostly repeats.", "note": "This is one small glass. Its step scatters from glass to glass by 0.6 to 1.2 V, depending on the layer, so only the mean of many is a prediction. A state's shares are as the DFT code divides it among the atoms, and another division would give other shares.", "zero_of_the_shifts": "The blank only adds HfO₂ to HfO₂, which should shift nothing, yet its vacuum step lies 0.26 ± 0.05 V from that of the stack with no layer, for an unknown cause. So the zero of these shifts is unsure by about that much, and those from the blank were mostly more negative than the measured ones.", "threshold_shift_of_all_cells_V": {"mean": -0.467, "standard_error": 0.073, "cells": 119, "mean_from_the_stack_with_no_layer": -0.19}, "r2SCAN": {"vacuum_step_hafnia_less_silica_eV": -1.142, "slab_gap_eV": 2.064, "highest_filled_state_shares": {"O": 0.83, "Si": 0.01, "Hf": 0.02, "P": 0.0, "U": 0.15}, "lowest_empty_state_shares": {"O": 0.08, "Si": 0.0, "Hf": 0.0, "P": 0.0, "U": 0.92}, "threshold_shift_V": -0.451, "largest_force_left_eV_per_angstrom": 0.224, "dopants": {"P": {"effective_coordination_number": 3.94, "oxygen_bond_angstrom": 1.538, "share_of_its_oxygens_on_Si": 0.12, "share_of_its_oxygens_on_Hf": 0.56}, "U": {"effective_coordination_number": 3.17, "oxygen_bond_angstrom": 1.903, "share_of_its_oxygens_on_Si": 0.14, "share_of_its_oxygens_on_Hf": 0.43}}, "Si_O_Si_bridges": 46, "oxygens_on_one_Si": 4, "O_O_bonds": 0}, "structure_from_the_learned_potentials": {"cell_angstrom": [10.5, 10.5, 31.0], "elements": "O O O Si O O Si O O Si Si Si O O Si Si O Si O Si O Si Si Si O O Si O Si O O O Si Si O O Si O O Si O O Si O O O O O O O O O O Si O Si Si O O Si O O O O O O O O Si O O O O O O O Hf Hf Hf Hf Hf Hf O Hf O Hf O O O O Hf O Hf O O O Hf O O Hf O O O O O O Hf Hf O O O O Hf Hf O O O O O O O O O O Hf O O O O O Hf Hf Hf Hf O Hf O Hf O O O O O Hf P O O P O O O U U O O P O O P U O O O O O O U O O O O O O O", "tags": "100100001000001110111101111100100010100001000010111100110001100001110101211222212111111212221122221122111111212121212111212221212211222212121221111111111111111111111111111111", "positions_angstrom": [[5.949, 8.121, 12.75], [1.394, 6.51, 7.701], [8.62, 4.161, 5.444], [0.57, 6.317, 11.246], [8.257, 10.079, 8.983], [5.277, 7.773, 5.915], [3.845, 8.242, 6.483], [9.301, 0.424, 6.882], [5.009, 8.506, 10.275], [4.896, 7.31, 9.194], [1.675, 0.043, 9.069], [8.517, 4.153, 8.571], [9.757, 8.275, 7.615], [2.667, 0.768, 8.032], [8.169, 10.023, 10.581], [6.943, 2.338, 11.329], [5.769, 2.515, 12.432], [6.628, 7.547, 6.769], [4.428, 5.996, 9.994], [3.447, 0.898, 11.359], [4.188, 1.794, 10.219], [7.463, 7.743, 12.3], [4.367, 3.67, 6.486], [4.672, 8.574, 11.856], [9.525, 10.15, 11.49], [10.064, 5.101, 11.631], [8.483, 4.913, 11.446], [0.666, 7.246, 12.544], [2.022, 5.938, 6.318], [6.277, 7.185, 8.336], [7.64, 8.519, 10.881], [3.202, 4.806, 6.352], [3.911, 0.792, 7.021], [8.727, 9.536, 7.533], [6.455, 2.793, 9.84], [3.847, 7.892, 8.087], [9.444, 9.776, 13.072], [3.892, 2.138, 6.063], [4.679, 3.568, 8.076], [0.535, 7.675, 8.421], [0.061, 2.708, 6.612], [8.075, 3.385, 11.846], [7.195, 4.681, 6.114], [7.486, 8.92, 6.701], [1.434, 8.998, 8.665], [0.747, 5.16, 5.601], [5.265, 0.138, 17.591], [3.81, 9.864, 6.241], [0.097, 7.105, 9.892], [7.274, 0.757, 11.169], [6.24, 7.158, 21.43], [3.247, 2.045, 12.544], [7.202, 4.192, 7.652], [10.064, 4.243, 6.263], [7.664, 6.131, 12.172], [3.516, 5.909, 11.348], [5.148, 2.332, 9.004], [7.341, 6.294, 6.053], [0.371, 0.977, 8.868], [4.366, 3.209, 12.828], [2.162, 0.245, 10.609], [2.702, 7.331, 5.729], [9.688, 4.899, 7.714], [8.979, 2.593, 8.688], [5.714, 4.137, 5.636], [2.003, 5.618, 10.932], [4.086, 4.641, 12.17], [8.194, 5.018, 9.866], [9.943, 1.676, 7.736], [3.586, 7.359, 12.136], [5.21, 1.019, 8.017], [2.962, 1.83, 21.591], [9.964, 0.757, 25.556], [3.332, 6.678, 18.323], [9.642, 1.433, 21.333], [1.214, 3.15, 23.541], [2.967, 4.568, 24.022], [1.214, 1.905, 25.128], [8.22, 7.15, 25.132], [9.883, 5.376, 19.902], [6.466, 4.569, 24.021], [8.158, 2.769, 21.516], [5.792, 10.43, 14.435], [8.029, 8.369, 21.397], [1.006, 6.482, 20.422], [1.431, 0.474, 16.798], [8.152, 4.071, 20.003], [8.226, 8.399, 23.549], [10.094, 3.953, 18.186], [1.216, 5.678, 23.741], [9.967, 9.814, 24.034], [1.218, 8.4, 23.548], [10.147, 10.449, 19.969], [10.04, 7.902, 15.917], [9.97, 8.446, 25.511], [2.966, 8.448, 25.504], [8.216, 1.903, 25.126], [2.964, 3.2, 25.497], [1.641, 4.033, 19.464], [6.622, 5.467, 20.296], [9.965, 3.199, 25.502], [4.715, 0.43, 23.738], [9.952, 9.18, 21.81], [7.271, 7.489, 16.798], [5.314, 3.085, 16.656], [4.748, 4.519, 20.017], [4.772, 8.63, 21.434], [1.371, 2.901, 21.462], [4.718, 5.682, 23.733], [9.421, 6.55, 18.213], [6.463, 3.199, 25.492], [2.767, 4.386, 21.81], [2.964, 9.816, 24.031], [4.717, 2.799, 21.292], [2.971, 6.005, 25.55], [6.457, 1.844, 21.379], [8.218, 0.426, 23.742], [8.517, 6.515, 20.755], [0.42, 9.613, 13.692], [1.868, 9.306, 15.87], [2.965, 0.76, 25.553], [10.126, 4.218, 21.73], [1.213, 0.428, 23.744], [4.713, 3.156, 23.538], [6.465, 9.817, 24.03], [9.499, 5.257, 15.318], [6.467, 6.006, 25.549], [1.3, 9.487, 20.046], [8.221, 3.15, 23.54], [8.218, 5.679, 23.738], [8.984, 8.557, 17.406], [2.997, 5.644, 19.98], [4.714, 1.905, 25.122], [4.719, 7.152, 25.128], [9.966, 6.004, 25.554], [9.967, 4.565, 24.026], [4.459, 8.21, 15.857], [1.217, 7.151, 25.133], [5.804, 6.99, 19.001], [6.468, 8.448, 25.502], [6.515, 9.628, 21.916], [4.717, 8.404, 23.546], [6.463, 0.759, 25.551], [1.496, 8.233, 21.458], [4.28, 0.336, 18.787], [1.55, 2.612, 17.23], [6.462, 4.346, 21.954], [8.705, 0.808, 15.461], [4.563, 9.563, 19.631], [10.127, 1.228, 15.818], [3.351, 7.16, 21.187], [5.053, 7.434, 17.346], [8.35, 5.369, 16.662], [10.418, 10.11, 17.91], [4.592, 5.462, 16.157], [0.838, 3.097, 18.448], [4.54, 3.51, 14.444], [7.086, 5.075, 17.964], [5.319, 4.264, 15.647], [1.187, 7.908, 14.534], [8.239, 10.068, 16.242], [8.712, 0.476, 13.909], [1.95, 6.374, 15.067], [4.157, 10.103, 12.084], [4.556, 1.641, 19.503], [8.549, 9.195, 19.557], [5.3, 1.178, 15.633], [3.381, 1.103, 15.728], [2.847, 0.272, 18.254], [6.735, 4.608, 15.199], [3.011, 9.508, 22.018], [7.589, 1.839, 15.642], [8.559, 8.416, 13.289], [0.606, 1.935, 19.457]]}, "structure_after_r2SCAN": {"cell_angstrom": [10.5, 10.5, 31.0], "elements": "O O O Si O O Si O O Si Si Si O O Si Si O Si O Si O Si Si Si O O Si O Si O O O Si Si O O Si O O Si O O Si O O O O O O O O O O Si O Si Si O O Si O O O O O O O O Si O O O O O O O Hf Hf Hf Hf Hf Hf O Hf O Hf O O O O Hf O Hf O O O Hf O O Hf O O O O O O Hf Hf O O O O Hf Hf O O O O O O O O O O Hf O O O O O Hf Hf Hf Hf O Hf O Hf O O O O O Hf P O O P O O O U U O O P O O P U O O O O O O U O O O O O O O", "tags": "100100001000001110111101111100100010100001000010111100110001100001110101211222212111111212221122221122111111212121212111212221212211222212121221111111111111111111111111111111", "positions_angstrom": [[5.99, 8.062, 12.725], [1.394, 6.51, 7.701], [8.62, 4.161, 5.444], [0.589, 6.222, 11.179], [8.257, 10.079, 8.983], [5.277, 7.773, 5.915], [3.845, 8.242, 6.483], [9.301, 0.424, 6.882], [5.016, 8.509, 10.268], [4.896, 7.31, 9.194], [1.675, 0.043, 9.069], [8.517, 4.153, 8.571], [9.757, 8.275, 7.615], [2.667, 0.768, 8.032], [8.203, 10.007, 10.585], [6.946, 2.308, 11.333], [5.762, 2.447, 12.438], [6.628, 7.547, 6.769], [4.47, 5.992, 10.006], [3.459, 0.87, 11.353], [4.184, 1.784, 10.214], [7.525, 7.728, 12.293], [4.367, 3.67, 6.486], [4.714, 8.551, 11.852], [9.581, 10.125, 11.456], [10.104, 4.983, 11.528], [8.504, 4.878, 11.434], [0.652, 7.143, 12.473], [2.022, 5.938, 6.318], [6.277, 7.185, 8.336], [7.676, 8.501, 10.87], [3.202, 4.806, 6.352], [3.911, 0.792, 7.021], [8.727, 9.536, 7.533], [6.456, 2.769, 9.846], [3.847, 7.892, 8.087], [9.601, 9.709, 13.034], [3.892, 2.138, 6.063], [4.679, 3.568, 8.076], [0.535, 7.675, 8.421], [0.061, 2.708, 6.612], [8.062, 3.366, 11.848], [7.195, 4.681, 6.114], [7.486, 8.92, 6.701], [1.434, 8.998, 8.665], [0.747, 5.16, 5.601], [5.652, -0.193, 17.403], [3.81, 9.864, 6.241], [0.098, 7.054, 9.862], [7.31, 0.738, 11.189], [6.69, 6.723, 21.335], [3.231, 2.008, 12.529], [7.202, 4.192, 7.652], [10.064, 4.243, 6.263], [7.747, 6.118, 12.18], [3.549, 5.87, 11.347], [5.148, 2.332, 9.004], [7.341, 6.294, 6.053], [0.371, 0.977, 8.868], [4.355, 3.154, 12.832], [2.182, 0.205, 10.605], [2.702, 7.331, 5.729], [9.688, 4.899, 7.714], [8.979, 2.593, 8.688], [5.714, 4.137, 5.636], [2.05, 5.576, 10.882], [4.116, 4.595, 12.162], [8.165, 5.006, 9.865], [9.943, 1.676, 7.736], [3.605, 7.337, 12.135], [5.21, 1.019, 8.017], [3.369, 1.453, 21.368], [10.411, 0.34, 25.378], [3.731, 6.294, 18.286], [10.361, 1.223, 21.054], [1.662, 2.733, 23.362], [3.414, 4.15, 23.843], [1.662, 1.488, 24.95], [8.668, 6.732, 24.953], [10.299, 5.0, 19.678], [6.914, 4.151, 23.842], [8.653, 2.431, 21.325], [6.194, 10.235, 14.435], [8.469, 7.968, 21.226], [1.417, 6.081, 20.256], [1.76, 0.256, 16.753], [8.61, 3.698, 19.793], [8.673, 7.982, 23.37], [10.464, 3.669, 17.888], [1.664, 5.261, 23.562], [10.415, 9.396, 23.856], [1.665, 7.982, 23.37], [10.586, 10.035, 19.728], [10.434, 7.589, 15.674], [10.418, 8.029, 25.332], [3.413, 8.031, 25.326], [8.663, 1.485, 24.948], [3.411, 2.783, 25.318], [1.873, 3.504, 19.356], [7.039, 5.091, 20.126], [10.412, 2.781, 25.323], [5.162, 0.012, 23.559], [10.384, 8.843, 21.634], [7.643, 7.028, 16.614], [5.381, 2.885, 16.611], [5.163, 4.115, 19.911], [5.213, 8.178, 21.244], [1.724, 2.444, 21.346], [5.165, 5.265, 23.555], [9.763, 6.172, 18.012], [6.911, 2.782, 25.314], [3.164, 3.987, 21.664], [3.411, 9.399, 23.852], [5.184, 2.382, 21.136], [3.418, 5.588, 25.371], [6.974, 1.465, 21.213], [8.665, 0.009, 23.564], [8.939, 6.139, 20.544], [0.6, 9.524, 13.566], [2.196, 9.182, 15.668], [3.413, 0.342, 25.374], [10.519, 3.87, 21.613], [1.661, 0.01, 23.565], [5.16, 2.738, 23.359], [6.913, 9.4, 23.851], [9.595, 4.969, 15.115], [6.915, 5.588, 25.37], [1.743, 9.103, 19.871], [8.669, 2.733, 23.362], [8.666, 5.262, 23.559], [9.399, 8.137, 17.222], [3.359, 5.178, 19.909], [5.162, 1.488, 24.944], [5.166, 6.735, 24.949], [10.414, 5.586, 25.375], [10.415, 4.148, 23.847], [4.668, 8.003, 15.911], [1.665, 6.733, 24.954], [6.216, 6.717, 18.932], [6.916, 8.03, 25.323], [6.933, 9.209, 21.719], [5.164, 7.987, 23.367], [6.911, 0.342, 25.372], [1.937, 7.842, 21.281], [4.697, -0.045, 18.626], [2.054, 2.473, 16.946], [6.964, 3.934, 21.77], [9.007, 0.558, 15.52], [4.942, 9.112, 19.383], [10.424, 0.99, 15.882], [3.768, 6.721, 21.052], [5.358, 7.22, 17.343], [8.526, 4.961, 16.514], [10.87, 9.534, 17.724], [4.866, 5.334, 16.103], [1.168, 2.756, 18.115], [4.52, 3.415, 14.441], [7.309, 4.667, 17.873], [5.428, 4.06, 15.59], [1.517, 7.812, 14.323], [8.599, 9.739, 16.177], [8.959, 0.415, 13.944], [2.3, 6.234, 14.693], [4.199, 10.083, 12.091], [5.067, 1.197, 19.4], [8.963, 8.813, 19.392], [5.642, 1.02, 15.547], [3.756, 0.814, 15.581], [3.254, 0.002, 18.133], [6.849, 4.223, 15.064], [3.472, 9.089, 21.828], [7.902, 1.589, 15.838], [8.625, 8.414, 13.262], [0.807, 1.363, 18.678]]}, "run_times": ["melt and quench of 2 cells with the learned potential PET-MAD, 64 runs (174 atoms): 2,369 to 5,615 s each on 4 vCPUs (AMD EPYC, Intel Xeon).", "r²SCAN relaxation, 128 runs (174 atoms): 483 to 8,116 s each on 16 vCPUs (AMD EPYC, Intel Xeon).", "HSE06 single point, 4 runs (174 atoms): 619 to 844 s each on 16 vCPUs (AMD EPYC)."]}